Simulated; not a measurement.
{"formula": "ZrTi3In3", "space_group": "P6_3/m", "property": "relaxed structure and formation energy", "method": {"name": "r²SCAN", "program": "dft", "known_error": "On alloys and other crystals with few anions or none in our tests, it missed measured formation enthalpies by 0.05 eV per atom and volumes by 1.5% on average. Its competing phases and elements may have used any of our builds. Put on one zero, their energies agreed within 0.13 meV per atom in nine of ten, but about one magnetic run in fifty ended in another state."}, "notes": ["A learned potential took the relaxation's first steps, and DFT finished it. No distortion of lower symmetry was looked for, except any that an order of spins or orbitals brings, so the crystal may be unstable against one.", "The hull is built from a list of measured and predicted phases of these elements, in the same method. Most of those were relaxed by a learned potential and then loosely by DFT, which in a few left the potential's cell as it was.", "In our tests the cohesive energies of 22 transition metals missed by 0.4 eV per atom on average, and a compound carries its elements' errors in proportion.", "The states at the Fermi level are averaged over about 0.1 eV.", "The formation energy is relative to ω-Zr (lower in r²SCAN than its usual form), ω-Ti (lower in r²SCAN than its usual form) and tetragonal In.", "Our list of phases has no other structure of this formula, so none was compared.", "r²SCAN can give a metal moments that are too large, or that the real one lacks, and can choose the wrong order."], "caution": "Some of these results are doubtful; see the notes after them.", "structure": {"cell": {"a": 8.205, "c": 4.801}, "sites": [["Zr", "2c", "1/3", "2/3", 0.25], ["Ti", "6h", 0.0197, 0.2183, 0.25], ["In", "6h", 0.4497, 0.3707, 0.25]], "relaxed_in": "r²SCAN", "before_relaxation": {"source": "a calculated one from the Alexandria database", "space_group": "P6_3/m", "cell": {"a": 8.215, "c": 4.809}, "sites": [["Zr", "2c", "1/3", "2/3", 0.25], ["Ti", "6h", 0.0198, 0.218, 0.25], ["In", "6h", 0.4501, 0.3695, 0.25]]}}, "values": {"formation_energy_eV_per_atom": -0.211, "energy_above_hull_meV_per_atom": 93, "cohesive_energy_eV_per_atom": 4.06, "band_gap_eV": 0.0, "states_at_fermi_level_per_eV_per_atom": 0.62, "unenhanced_sommerfeld_coefficient_mJ_per_K2_per_mol_of_atoms": 1.47, "density_g_per_cm3": 6.87, "volume_Å3_per_atom": 19.99, "magnetic_order": "ferrimagnetic", "kind_of_order_is_decided_in_this_method": false, "net_moment_μB_per_formula_unit": 0.34, "dimensions_of_bonding": 3, "is_polar": false, "nearest_neighbours_Å": {"Ti–In": 2.81, "Zr–In": 3.02}, "neighbours": {"Zr": "9 In (3 at 3.02 and 6 at 3.09 Å) and 3 Ti at 3.27 Å [anticuboctahedron]", "Ti": "5 In at 2.81 to 3.21 Å, 6 Ti (4 at 2.95 and 2 at 2.97 Å) and 1 Zr at 3.27 Å [anticuboctahedron]", "In": "5 Ti at 2.81 to 3.21 Å, 3 Zr (1 at 3.02 and 2 at 3.09 Å) and 4 In (2 at 3.03 and 2 at 3.38 Å) [anticuboctahedron]"}, "lowest_mixture_of_other_formulas": [{"formula": "ZrTiIn2", "space_group": "P4/mmm", "share_of_atoms": 0.571, "formation_energy_eV_per_atom": -0.361, "structure_is_from": "Alexandria"}, {"formula": "Ti2In", "space_group": "I4/mmm", "share_of_atoms": 0.429, "formation_energy_eV_per_atom": -0.227, "structure_is_from": "OQMD"}], "energy_above_that_mixture_meV_per_atom": 93}, "notes_on_the_results": {"notes": ["The magnetic order is undecided, since the lowest states are too close to rank with confidence.", "In its magnetic order, a distortion shifts atoms by up to 0.02 Å, which is averaged out in the structure that is given."]}, "run_times": {"relaxation_and_ground_state": ["The learned potential PET-MAD, first guess at the structure, which DFT may not use (14 atoms): 14 s on 4 vCPUs (AMD EPYC).", "r²SCAN single point, 2 runs (14 atoms): 9 s (45 k-points, spin-polarised) and 11 s (200 k-points, light settings) on 4 vCPUs.", "r²SCAN single point, 37 runs (spin-polarised): from 5 s to 9.6 min (both of those: 14 atoms, 200 k-points, light settings) on 16 vCPUs, summing to 67 min.", "r²SCAN relaxation, 3 runs (spin-polarised): from 26 s to 64 s (both of those: 14 atoms, 200 k-points, 5 steps) on 16 vCPUs, summing to 2.1 min.", "r²SCAN single point with band energies (14 atoms, 360 k-points, bands at 228 k-points, spin-polarised): 1.9 min on 16 vCPUs (Intel Xeon).", "Together these used 19 vCPU-hours."]}}